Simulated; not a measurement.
{"property": "formation energy and charge levels of a defect in a 2D semiconductor or insulator", "host": "monolayer h-BN (honeycomb)", "formula": "BN", "defect": "Re on a site of N", "symbol": "Re_N", "series": ["Atoms on a site of N, in monolayer h-BN, with what is put in changing", "Monolayers with Re on the site of an anion, with the host changing"], "method": "Plane-wave PAW DFT in our DFT code, on a free-standing monolayer that repeats only in its plane, with no symmetry and no vibrations. r²SCAN+rVV10 made 78 rough relaxations in a cell of 50 sites at one k-point, from different sites, remade bonds, random moves and net spins, and from the lowest neutral shapes among 120 relaxations in a learned potential. The search had no starts from the learned potential PET-MAD. In 3,051 other cases its starts gave a neutral form over 0.1 eV (4% of a typical gap) below the other first starts' in 1.0%, and such a form of another defect in 2.4%. That test covered only neutral states. r²SCAN+rVV10 relaxed the lowest few at each charge in the main cell of 162 sites at Γ, and HSE06, which has no dispersion here, relaxed the lowest few of those, and each charge's shape at the next. r²SCAN+rVV10 also tried HSE06's lowest. rev-vdW-DF2 relaxed only r²SCAN+rVV10's lowest, or failing that HSE06's. Each of these three functionals has its own lattice, which is held. Forces were brought under 0.025 eV/Å. The charges from −2 to +2 were tried. The screened hybrid is a single point on HSE06's structure. It is r²SCAN with a share of exact exchange that follows the sheet's calculated screening, from 18% at short range to 100% at long range. Spin–orbit coupling is only in the values that name it, which are single points with any moment along the normal. Each listed charge's lowest state in the main cell was tested by our DFT code's search for lower electronic states. A charged cell is corrected to a lone defect by our own form of the dielectric-slab correction (after Komsa and others, Phys. Rev. X 4, 031044), with r²SCAN+rVV10's static polarisabilities and the far atoms' potentials.", "lab_check_and_known_error": "This kind missed its lab check for levels, sites and ionisation energies, and passed it for the type of doping. The levels were measured by tunnelling in Mo and W dichalcogenides on substrates, while these sheets are free, and are themselves uncertain by 0.1 to 0.35 eV. With spin–orbit shifts added, HSE06's one-electron levels missed 21 measured depths by 0.30 eV on average (14% of the gap, against a mark of 10%), mostly by being shallower, and ordered 87% of clearly different pairs rightly. Its charge transition levels missed 12 by 0.29 eV (15%), the screened hybrid's by 0.27 (14%), and both ordered only 55% rightly. HSE06 had the measured type of doping in 24 of 26 cases, and the site, shape or spin in 10 of 14, some of them measured on thicker crystals, and two hosts' ionisation energies missed by 3% on average. Before doubtful measurements were set aside those were 25 of 29, 10 of 15 and, for three hosts, 6%. No formation energy was checked against a measurement. In r²SCAN+rVV10, and mostly in Mo and W dichalcogenides, a cell about twice as large moved formation energies and levels by 0.02 eV on average (under 1% of the mean energy or gap), though a shallow carrier's can move by 0.2. In that functional VASP repeated 49 formation energies to 0.02 eV on average (0.7% of their mean size), and 99 levels to under 0.01 eV (0.3% of the gap). In 59 cases from across this kind, a search with three times the starts found an HSE06 state that was over 0.1 eV lower (4% of a typical gap) at 10 of 195 charges, by up to 0.85 eV, though at none in a Mo or W dichalcogenide.", "definitions": "A defect counts as named while its guests stay near their sites and no other atom leaves its own by most of a bond. Other defects of the same atoms, such as swaps, weren't searched in full. Charge transition levels are thermodynamic, between the lowest shapes and spins found at each charge, and include the weakly screened energy of charging a sheet in vacuum. Of the band gaps, only the screened hybrid's and G₀W₀'s have that energy too, so a level just beyond another method's edge (a negative depth) can be inside a free sheet's gap. The screened hybrid's depths can be a few tenths of an eV too large, as its gap is mostly wider than G₀W₀'s and lacks spin–orbit coupling. A substrate or a dielectric would narrow the gap, and make donors and acceptors shallower. A carrier spreads over the cell if its mean weight on the outer half of the atoms is over 60% of that on all. A charge that is only such a carrier isn't counted, and a method that doesn't hold a charge has no value for its levels. A defect that is positive at mid-gap acts as a donor, and one that is negative as an acceptor, while a neutral one may still be a deep trap. There two charges are given where a level lies within 0.1 eV, and a neutral defect's spread carrier counts as given up. The screening length is 2π times the in-plane polarisability. One-electron levels are Kohn–Sham eigenvalues above that method's valence band, aligned by the far atoms with no charge correction. They're among the ten bands on either side of the last filled one, less those that spread over the cell. Without spin or spin–orbit coupling each holds two electrons. HSE06's solid reservoirs have r²SCAN+rVV10's cells, which are scaled to its own minimum unless they hold layers, chains or molecules. In a limit that is rich in one of the host's elements, the monolayer sets the other's, and no further compound is considered. A method in which the monolayer is unstable against its elements has no such limits. Heights count from the bent sheet, and nearest atoms are in Å from the defect's middle, with z along the normal. Moments are Hirshfeld's. A small v is a vacancy.", "notes": ["The bottom of this sheet's conduction band is a weakly bound state near the vacuum level, so depths from it are less sure.", "HSE06 suits metals poorly, so its formation energies that rest on metallic Re are less sure, though the levels don't rest on that. In HSE06, r²SCAN+rVV10 and rev-vdW-DF2 that metal has a cohesion of about 6.8, 8.0 and 8.1 eV an atom.", "Re_N(+1) bends or strains the whole cell, so its energy depends on the cell's size.", "Re_N(-1) bends or strains the whole cell, so its energy depends on the cell's size.", "At the charge +2, HSE06 didn't hold a further hole at the defect.", "At the charge -2, HSE06 didn't hold a further electron at the defect."], "host_values": {"lattice_constants_Å": {"HSE06": [2.495], "r²SCAN+rVV10": [2.499], "rev-vdW-DF2": [2.509]}, "bonds_in_HSE06_Å": {"B–N": [1.44]}, "band_gap_eV": {"HSE06": 5.67, "screened hybrid": 7.72, "r²SCAN+rVV10": 5.21, "rev-vdW-DF2": 4.36, "r²SCAN+rVV10 with spin–orbit coupling": 5.21, "G₀W₀ from r²SCAN, on HSE06's structure": 7.34}, "valence_band_from_the_vacuum_eV": {"HSE06": -6.57, "screened hybrid": -7.85, "r²SCAN+rVV10": -6.04, "rev-vdW-DF2": -5.97, "r²SCAN+rVV10 with spin–orbit coupling": -6.04}, "static_screening_length_in_r²SCAN+rVV10_Å": 8.6, "formation_energy_eV_per_formula_unit": {"HSE06": -2.67, "r²SCAN+rVV10": -2.69, "rev-vdW-DF2": -2.55}}, "formation_energy_when_neutral_eV": {"caution": "Some of these results are doubtful; see the notes after them.", "from hcp Re and N₂ gas": {"HSE06": 9.93, "r²SCAN+rVV10": 10.36, "rev-vdW-DF2": 10.09}, "on the two limits": "They are lower bounds, since a guest's own compounds with the host's elements may form first, which can raise them by several eV.", "B-rich, with Re from hcp Re": {"HSE06": 7.26, "r²SCAN+rVV10": 7.67, "rev-vdW-DF2": 7.54}, "N-rich, with Re from hcp Re": {"HSE06": 9.93, "r²SCAN+rVV10": 10.36, "rev-vdW-DF2": 10.09}, "notes_on_the_results": {"caution": ["The defect bends or strains the whole cell, so its energies depend on the cell's size, and a substrate would change them."]}}, "charge_with_the_Fermi_level_at_mid_gap": {"HSE06": "0", "screened hybrid": "0", "r²SCAN+rVV10": "0", "rev-vdW-DF2": "0"}, "charges_stable_within_the_gap": {"HSE06": [1, 0, -1], "screened hybrid": [1, 0, -1]}, "charge_transition_levels": [{"transition": "(+1/0)", "from_the_vacuum_eV": {"HSE06": -5.61, "screened hybrid": -5.61, "r²SCAN+rVV10": -5.57, "rev-vdW-DF2": -5.88, "r²SCAN+rVV10 with spin–orbit coupling": -5.56}, "above_the_valence_band_eV": {"HSE06": 0.95, "screened hybrid": 2.24, "r²SCAN+rVV10": 0.47, "rev-vdW-DF2": 0.09, "r²SCAN+rVV10 with spin–orbit coupling": 0.48}, "below_the_conduction_band_eV": {"HSE06": 4.71, "screened hybrid": 5.48, "r²SCAN+rVV10": 4.73, "rev-vdW-DF2": 4.27, "r²SCAN+rVV10 with spin–orbit coupling": 4.72}}, {"transition": "(0/-1)", "from_the_vacuum_eV": {"HSE06": -2.17, "screened hybrid": -2.17, "r²SCAN+rVV10": -2.24, "rev-vdW-DF2": -2.6, "r²SCAN+rVV10 with spin–orbit coupling": -2.27}, "above_the_valence_band_eV": {"HSE06": 4.4, "screened hybrid": 5.68, "r²SCAN+rVV10": 3.8, "rev-vdW-DF2": 3.37, "r²SCAN+rVV10 with spin–orbit coupling": 3.77}, "below_the_conduction_band_eV": {"HSE06": 1.27, "screened hybrid": 2.04, "r²SCAN+rVV10": 1.41, "rev-vdW-DF2": 0.99, "r²SCAN+rVV10 with spin–orbit coupling": 1.44}}], "agreement_of_the_methods": "HSE06, r²SCAN+rVV10 and rev-vdW-DF2 agree on the sign of the formation energy from the elements, and span 0.43 eV, or 4% of the largest. HSE06, screened hybrid, r²SCAN+rVV10 and rev-vdW-DF2 agree on its charge at mid-gap. From the vacuum, the 4 functionals' (+1/0) levels span 0.31 eV, or 5% of HSE06's gap. From the vacuum, the 4 functionals' (0/-1) levels span 0.43 eV, or 8% of HSE06's gap.", "states": [{"charge": 1, "method": "HSE06", "net_spin_μB": 3, "structure": "One Re lies 1.58 Å along the normal from a site of N, with 3 B at 2.10 Å. The sheet bends by 0.7 Å across the cell.", "largest_moments_μB": ["Re 2.61"], "Bader_charges_e": ["Re +0.05"], "one_electron_levels_in_the_gap_eV": {"HSE06": ["2.64: up, empty, 70% on Re, 23% on B, 6% on N", "3.89 (×2): up, empty, 51% on Re, 31% on B, 18% on N", "4.82: up, empty, 66% on B, 19% on N, 15% on Re", "1.69: down, empty, 49% on Re, 31% on B, 20% on N", "2.65 (×2): down, empty, 74% on Re, 17% on B, 9% on N", "3.41: down, empty, 83% on Re, 13% on B", "4.70 (×2): down, empty, 50% on Re, 31% on B, 19% on N", "5.06: down, empty, 60% on B, 22% on N, 18% on Re"], "r²SCAN+rVV10 with spin–orbit coupling": ["0.93: empty", "1.53: empty", "1.84: empty", "2.07: empty", "2.56: empty", "3.27: empty", "3.51: empty", "3.89: empty", "4.21 (×2): empty", "4.41: empty", "5.07 (×2): empty", "5.12 (×2): empty", "5.20: empty"]}, "charge_correction_eV": 0.97, "nearest_atoms": ["Re 0.00 0.00 2.21", "B -1.36 0.79 0.81", "B 1.36 0.79 0.81", "B 0.00 -1.57 0.82", "N -1.26 2.18 0.55", "N 1.26 -2.19 0.55", "N 2.52 0.00 0.55", "N 1.26 2.18 0.54", "N -2.52 0.00 0.55", "N -1.26 -2.19 0.55", "B 0.00 2.90 0.48", "B 2.51 -1.45 0.49", "B -2.52 -1.45 0.49"]}, {"charge": 0, "method": "HSE06", "net_spin_μB": 2, "structure": "One Re lies 1.60 Å along the normal from a site of N, with 3 B at 2.05 Å. The sheet bends by 0.7 Å across the cell.", "largest_moments_μB": ["Re 1.88"], "Bader_charges_e": ["Re -0.22"], "one_electron_levels_in_the_gap_eV": {"HSE06": ["0.46 (×2): up, filled, 69% on Re, 19% on N, 13% on B", "0.61: up, filled, 51% on Re, 27% on N, 22% on B", "3.91: up, empty, 77% on Re, 18% on B, 5% on N", "5.00 (×2): up, empty, 49% on Re, 33% on B, 19% on N", "0.03 (×2): down, filled, 40% on N, 32% on Re, 29% on B", "1.51: down, filled, 49% on Re, 31% on B, 20% on N", "3.87 (×2): down, empty, 68% on Re, 23% on B, 9% on N", "4.34: down, empty, 81% on Re, 14% on B", "5.42 (×2): down, empty, 44% on Re, 34% on B, 22% on N"], "r²SCAN+rVV10 with spin–orbit coupling": ["0.40: filled", "0.56: filled", "0.70: filled", "1.37: filled", "2.70: empty", "2.93: empty", "3.26: empty", "3.58: empty", "4.30: empty", "4.53: empty", "4.60: empty", "4.81: empty"]}, "nearest_atoms": ["Re 0.00 0.00 2.30", "B -1.34 0.77 0.94", "B 0.00 -1.55 0.96", "B 1.35 0.77 0.95", "N -1.26 2.18 0.56", "N -2.51 0.00 0.56", "N 1.26 2.18 0.57", "N -1.26 -2.18 0.58", "N 1.26 -2.18 0.59", "N 2.52 0.00 0.59", "B 0.00 2.88 0.49", "B -2.50 -1.45 0.49", "B 2.50 -1.45 0.52"]}, {"charge": -1, "method": "HSE06", "net_spin_μB": 1, "structure": "One Re lies 1.61 Å along the normal from a site of N, with 3 B at 2.00 and 2.02 (×2) Å. The sheet bends by 0.8 Å across the cell.", "largest_moments_μB": ["Re 0.93"], "Bader_charges_e": ["Re -0.44"], "one_electron_levels_in_the_gap_eV": {"HSE06": ["0.51: up, filled, 85% on N, 15% on B", "1.07: up, filled, 39% on Re, 35% on B, 26% on N", "1.18: up, filled, 41% on Re, 35% on B, 24% on N", "2.33: up, filled, 50% on Re, 35% on B, 16% on N", "2.52: up, filled, 73% on Re, 17% on B, 10% on N", "3.18: up, filled, 71% on Re, 20% on B, 9% on N", "5.17: up, empty, 78% on Re, 16% on B, 7% on N", "0.53: down, filled, 85% on N, 15% on B", "1.25: down, filled, 39% on Re, 37% on B, 24% on N", "1.44: down, filled, 39% on Re, 38% on B, 23% on N", "2.77: down, filled, 45% on Re, 39% on B, 15% on N", "3.52: down, filled, 69% on Re, 22% on B, 9% on N", "5.33: down, empty, 71% on Re, 18% on B, 11% on N", "5.38: down, empty, 60% on Re, 29% on B, 10% on N"], "r²SCAN+rVV10 with spin–orbit coupling": ["0.51 (×2): filled", "1.02: filled", "1.11: filled", "1.16: filled", "1.36: filled", "2.14: filled", "2.35: filled", "2.53: filled", "3.15: filled", "3.34: filled", "4.29: empty", "4.56: empty", "4.71: empty"]}, "charge_correction_eV": 0.9, "nearest_atoms": ["Re 0.00 0.00 2.35", "B 0.00 -1.50 0.99", "B -1.31 0.75 1.01", "B 1.35 0.78 1.09", "N 1.25 -2.16 0.52", "N -1.25 2.17 0.53", "N -1.26 -2.18 0.59", "N -2.53 0.00 0.61", "N 1.27 2.19 0.62", "N 2.53 0.00 0.63", "B 0.01 2.87 0.48", "B 2.49 -1.43 0.48", "B -2.49 -1.44 0.52"], "next_states_found": [{"higher_by_eV": {"HSE06": 0.33}, "net_spin_μB": 3, "structure": "One Re lies 1.69 Å along the normal from a site of N, with 3 B at 2.07 Å. The sheet bends by 0.7 Å across the cell."}]}], "run_times": ["r²SCAN+rVV10 single point in our DFT code (50 atoms): 9 s on 4 vCPUs (AMD EPYC).", "r²SCAN+rVV10 rough relaxations of the search, up to eight in turn, in our DFT code, 19 runs (50 atoms): 48 to 4,234 s each on 4 vCPUs (AMD EPYC, AMD EPYC 9755, Intel Xeon).", "relaxations with a learned potential, and not DFT (50 atoms): 9 s on one shared H100.", "r²SCAN+rVV10 single point in our DFT code, 5 runs (162 atoms): 28 to 189 s each on 16 vCPUs (AMD EPYC, AMD EPYC 9755, Intel Xeon 6975P-C).", "r²SCAN+rVV10 relaxation in our DFT code, 9 runs (162 atoms): 175 to 4,211 s each on 16 vCPUs (AMD EPYC 9755).", "HSE06 single point in our DFT code (162 atoms): 16 s on one H200.", "HSE06 relaxation in our DFT code, 6 runs (162 atoms): 18 to 88 s each on one H100.", "HSE06 search for a lower electronic state in our DFT code, 3 runs (162 atoms): 30 to 61 s each on one H100.", "r²SCAN+rVV10 search for a lower electronic state in our DFT code, 3 runs (162 atoms): 235 to 394 s each on 16 vCPUs (AMD EPYC 9755).", "screened hybrid single point in our DFT code (162 atoms): 33 s on one H200.", "screened hybrid single point with a search for a lower electronic state in our DFT code, 3 runs (162 atoms): 81 to 157 s each on one H100.", "rev-vdW-DF2 single point in our DFT code (162 atoms): 27 s on 16 vCPUs (AMD EPYC).", "rev-vdW-DF2 relaxation with a search for a lower electronic state in our DFT code, 3 runs (162 atoms): 335 to 420 s each on 16 vCPUs (AMD EPYC 9755).", "r²SCAN+rVV10 spin–orbit single point in our DFT code (162 atoms): 14 s on one H200.", "r²SCAN+rVV10 spin–orbit single point with a search for a lower electronic state in our DFT code, 3 runs (162 atoms): 26 to 59 s each on one H100."]}